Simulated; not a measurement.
{"series": "The ions of HfCpₙ(NH2), in the gas", "what_changes": "the number of Cp ligands, n", "about": "These values are gathered from the members' own records, and the series may have further members that aren't given here. A pair of members is compared in the methods that have both. The methods disagree on it if two put it in opposite orders, each by more than any stated margin, and it's otherwise too close to tell if one is within that margin. Signs are counted likewise. A percentage is null where the mean size is within the margin. Agreement between methods doesn't show that they're right.", "quantities": [{"quantity": "the vertical ionisation energy, in eV", "methods_and_checks": ["Single points in PySCF, in a triple-zeta basis with diffuse functions (quadruple zeta for CCSD(T)), on ωB97X-D3(BJ) structures, with a shared spin–orbit shift and, unless the value is vertical, zero-point energy. A member may never have been made. The check that follows covers only the members that are marked as within it. On 24 measured vertical ionisation energies of transition metals' compounds (d⁰ and d¹⁰ halides and oxides, metallocenes and two carbonyls), ωB97M-V is off by a mean of 0.22 eV (2.3%), which passes the limit of 5% that was set beforehand, as do its trends."], "members": [{"member": "Hf(NH2)", "note": "In ωB97M-V, Hf(NH2)⁺ at the neutral's structure is a mixture of spins (⟨S²⟩ is 0.25, against 0.00 for a pure singlet), and no energy is corrected for that.", "ωB97M-V": 6.36, "PBE0-D3(BJ)": 6.36, "r²SCAN-D4": 6.3, "B2GP-PLYP-D3(BJ)": 6.36, "CCSD(T)": 6.4}, {"member": "HfCp(NH2)", "note": "In ωB97M-V, HfCp(NH2) is a mixture of spins (⟨S²⟩ is 0.29, against 0.00 for a pure singlet), and no energy is corrected for that.", "ωB97M-V": 6.29, "PBE0-D3(BJ)": 6.19, "r²SCAN-D4": 6.27, "B2GP-PLYP-D3(BJ)": 6.15, "CCSD(T)": 6.26}, {"member": "HfCp2(NH2)", "ωB97M-V": 5.29, "PBE0-D3(BJ)": 5.34, "r²SCAN-D4": 5.43, "B2GP-PLYP-D3(BJ)": 5.27}], "agreement": {"margin": 0.05, "all methods": {"on_each_member's_sign": {"agree": 3, "disagree": 0}, "on_each_pair's_order": {"agree": 2, "disagree": 0, "too_close_to_tell": 1}}, "PBE0-D3(BJ) against ωB97M-V": {"on_each_member's_sign": {"agree": 3, "disagree": 0}, "on_each_pair's_order": {"agree": 3, "disagree": 0}, "mean_difference": -0.0167, "mean_absolute_difference_as_percent_of_the_mean_size": 0.8, "mean_absolute_difference_in_changes_between_members_as_percent_of_their_mean_size": 14.0}, "r²SCAN-D4 against ωB97M-V": {"on_each_member's_sign": {"agree": 3, "disagree": 0}, "on_each_pair's_order": {"agree": 2, "disagree": 0, "too_close_to_tell": 1}, "mean_difference": 0.02, "mean_absolute_difference_as_percent_of_the_mean_size": 1.2, "mean_absolute_difference_in_changes_between_members_as_percent_of_their_mean_size": 18.7}, "B2GP-PLYP-D3(BJ) against ωB97M-V": {"on_each_member's_sign": {"agree": 3, "disagree": 0}, "on_each_pair's_order": {"agree": 3, "disagree": 0}, "mean_difference": -0.0533, "mean_absolute_difference_as_percent_of_the_mean_size": 0.9, "mean_absolute_difference_in_changes_between_members_as_percent_of_their_mean_size": 13.1}, "CCSD(T) against ωB97M-V": {"on_each_member's_sign": {"agree": 2, "disagree": 0}, "on_each_pair's_order": {"agree": 1, "disagree": 0}, "mean_difference": 0.005, "mean_absolute_difference_as_percent_of_the_mean_size": 0.6, "mean_absolute_difference_in_changes_between_members_as_percent_of_their_mean_size": 100.0}}}, {"quantity": "the adiabatic ionisation energy, in eV", "methods_and_checks": ["Single points in PySCF, in a triple-zeta basis with diffuse functions (quadruple zeta for CCSD(T)), on ωB97X-D3(BJ) structures, with a shared spin–orbit shift and, unless the value is vertical, zero-point energy. A member may never have been made. Each ion has the lowest form that any start reached. Other isomers weren't searched for, and may lie lower. The check that follows covers only the members that are marked as within it. On 23 measured adiabatic ionisation energies of transition metals' compounds (small oxides, carbonyls, Cp compounds and three monofluorides), ωB97M-V is off by a mean of 0.22 eV (2.9%), which passes the limit of 5% that was set beforehand, as do its trends."], "members": [{"member": "Hf(NH2)", "note": "In ωB97M-V, Hf(NH2)⁺ is a mixture of spins (⟨S²⟩ is 0.18, against 0.00 for a pure singlet), and no energy is corrected for that.", "ωB97M-V": 6.25, "PBE0-D3(BJ)": 6.25, "r²SCAN-D4": 6.21, "B2GP-PLYP-D3(BJ)": 6.27, "CCSD(T)": 6.32}, {"member": "HfCp(NH2)", "note": "In ωB97M-V, HfCp(NH2) is a mixture of spins (⟨S²⟩ is 0.29, against 0.00 for a pure singlet), and no energy is corrected for that.", "ωB97M-V": 6.01, "PBE0-D3(BJ)": 5.84, "r²SCAN-D4": 5.84, "B2GP-PLYP-D3(BJ)": 5.89, "CCSD(T)": 6.02}, {"member": "HfCp2(NH2)", "ωB97M-V": 5.27, "PBE0-D3(BJ)": 5.3, "r²SCAN-D4": 5.4, "B2GP-PLYP-D3(BJ)": 5.26}], "agreement": {"margin": 0.05, "all methods": {"on_each_member's_sign": {"agree": 3, "disagree": 0}, "on_each_pair's_order": {"agree": 3, "disagree": 0}}, "PBE0-D3(BJ) against ωB97M-V": {"on_each_member's_sign": {"agree": 3, "disagree": 0}, "on_each_pair's_order": {"agree": 3, "disagree": 0}, "mean_difference": -0.0467, "mean_absolute_difference_as_percent_of_the_mean_size": 1.1, "mean_absolute_difference_in_changes_between_members_as_percent_of_their_mean_size": 20.4}, "r²SCAN-D4 against ωB97M-V": {"on_each_member's_sign": {"agree": 3, "disagree": 0}, "on_each_pair's_order": {"agree": 3, "disagree": 0}, "mean_difference": -0.0267, "mean_absolute_difference_as_percent_of_the_mean_size": 1.9, "mean_absolute_difference_in_changes_between_members_as_percent_of_their_mean_size": 30.6}, "B2GP-PLYP-D3(BJ) against ωB97M-V": {"on_each_member's_sign": {"agree": 3, "disagree": 0}, "on_each_pair's_order": {"agree": 3, "disagree": 0}, "mean_difference": -0.0367, "mean_absolute_difference_as_percent_of_the_mean_size": 0.9, "mean_absolute_difference_in_changes_between_members_as_percent_of_their_mean_size": 14.3}, "CCSD(T) against ωB97M-V": {"on_each_member's_sign": {"agree": 2, "disagree": 0}, "on_each_pair's_order": {"agree": 1, "disagree": 0}, "mean_difference": 0.04, "mean_absolute_difference_as_percent_of_the_mean_size": 0.7, "mean_absolute_difference_in_changes_between_members_as_percent_of_their_mean_size": 25.0}}}, {"quantity": "the peak of the total cross section for ionisation by electrons, in Å²", "methods_and_checks": ["The binary-encounter-Bethe (BEB) model, on PySCF's Hartree–Fock orbitals with its threshold moved to DFT's ionisation energy, or on G₀W₀'s levels from ωB97X-D3(BJ). Both have core potentials beyond Ne. On 1 measured peak cross section of a transition metal's compound, BEB on Hartree–Fock's levels is off by 0.30 Å² (2.0%), but that is too few to judge."], "members": [{"member": "Hf(NH2)", "BEB on Hartree–Fock's levels": 9.58, "BEB on G₀W₀'s levels": 10.2}, {"member": "HfCp(NH2)", "note": "In ωB97M-V, HfCp(NH2) is a mixture of spins (⟨S²⟩ is 0.29, against 0.00 for a pure singlet), and no energy is corrected for that.", "BEB on Hartree–Fock's levels": 19.2, "BEB on G₀W₀'s levels": 21.5}, {"member": "HfCp2(NH2)", "BEB on Hartree–Fock's levels": 29.4, "BEB on G₀W₀'s levels": 33.6}], "agreement": {"BEB on G₀W₀'s levels against BEB on Hartree–Fock's levels": {"on_each_member's_sign": {"agree": 3, "disagree": 0}, "on_each_pair's_order": {"agree": 3, "disagree": 0}, "mean_difference": 2.37, "mean_absolute_difference_as_percent_of_the_mean_size": 12.2, "mean_absolute_difference_in_changes_between_members_as_percent_of_their_mean_size": 18.1}}}, {"quantity": "the mean static electronic polarisability, in Å³", "methods_and_checks": ["ωB97M-V without its VV10 term, in PySCF, with all electrons in x2c-TZVPPall and diffuse functions. The polarisability is the electronic part alone, from the dipole in small static fields. The check that follows covers only the members that are marked as within it. On 16 measured polarisabilities (of hydrides, halides, three metallocenes and OsO4), ωB97M-V is off by a mean of 0.31 Å³ (3.6%), which passes the limit of 6% that was set beforehand, as do its trends."], "members": [{"member": "Hf(NH2)", "ωB97M-V": 15.1}, {"member": "HfCp(NH2)", "note": "In ωB97M-V, HfCp(NH2) is a mixture of spins (⟨S²⟩ is 0.29, against 0.00 for a pure singlet), and no energy is corrected for that.", "ωB97M-V": 18.3}, {"member": "HfCp2(NH2)", "ωB97M-V": 22.4}]}]}